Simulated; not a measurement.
{"formula": "Hg2BeTe3", "space_group": "Cmc2_1", "property": "point defect", "of": {"defect": "Al on Be's site"}, "method": {"name": "HSE06 supercell at one k-point, with the atoms held where r²SCAN+rVV10 left them after a search in PBEsol, and corrected for its size", "program": "VASP 6.6.1, with our DFT code for the band gap and the permittivities, and pydefect 0.10.1 for the correction", "known_error": "Twenty donors' levels were 0.13 eV from measured ones on average, but the eight deeper than 0.1 eV were 0.3 off and the worst 1.2."}, "notes": ["Charges from +1 to −1 were calculated, in a supercell of 48 atoms whose images lie 10.5 Å apart. There, at one mean-value k-point, away from Γ, VASP relaxed eleven defect structures with PBEsol, and then, with r²SCAN+rVV10, the best at each charge that the defect held. A relaxation stops, often at its first step in the second functional, once it is predicted to gain under 4 meV more in the first or 8 meV in the second, and that gain is counted. One that runs out of steps may have up to 50 meV left. The size correction (after Kumagai and Oba) uses a static permittivity of 15.8 to 15.9 by axis.", "Only the nearest neighbours are listed, so longer bonds may be left out.", "A shallow level's depth isn't the hybrid's own, since the model takes its mass and permittivity from the study in r²SCAN.", "The remaining notes are on the crystal's structure and ground state.", "Without spin–orbit coupling, a narrow gap in r²SCAN+rVV10 of a compound of Sb, Te, Hg or Tl can be too wide as well as too narrow.", "With spin–orbit coupling a gap in r²SCAN+rVV10 is usually too narrow, so it needn't be nearer the real one than the gap without."], "caution": "Some of these results are doubtful; see the notes after them.", "values": {"host_band_gap_eV": 1.22, "stable_charges": [1, 0], "transition_levels": [{"charges": "+1/0", "above_valence_band_eV": 1.22, "below_conduction_band_eV": 0.0, "kind": "shallow donor"}]}, "structure": {"cell": {"a": 13.102, "b": 7.596, "c": 7.195}, "sites": [["Hg", "8b", 0.1584, 0.1696, 0], ["Be", "4a", 0, 0.3459, 0.494], ["Te", "4a", 0, 0.3686, 0.8377], ["Te", "8b", 0.1506, 0.1866, 0.391]], "relaxed_in": "r²SCAN+rVV10", "starting_structure": "a calculated one from the Open Quantum Materials Database"}, "ground_state": {"method": "r²SCAN+rVV10", "program": "our DFT code", "energy_above_hull_meV_per_atom": 13, "magnetic_order": "none"}, "notes_on_the_results": {"notes": ["VASP then ran HSE06 on three of the defect's structures and on the perfect cell, with the atoms held. Those are the states that were stable in r²SCAN or might become so, and the hybrid hasn't tested any other charge. The valence-band top is the perfect cell's highest level, moved by r²SCAN's step from its k-point to the true top, and the gap of 1.2 eV is HSE06's by our DFT code. These values leave out spin–orbit coupling, which narrows the ground state's gap by 0.25 eV.", "As the Fermi level rises through the gap, the defect's charge goes from +1 to 0. (+1/0) is shallow: no deeper state of its electron was found, and a hydrogen-like model with a calculated band mass of 0.1 free-electron masses binds it by under 0.01 eV. No negative state was found to be stable in the gap (though the crossing (+1/−1) lies only 0.39 eV inside the conduction band).", "Counting from the valence-band top, the study from r²SCAN+rVV10's energies, in the same gap, has (+1/0) shallow, under 0.01 eV from the conduction-band bottom by a hydrogen-like model.", "At a charge of +1, it has 4 Te at 2.58 to 2.62 Å, where Be had 4 Te at 2.43 to 2.48 Å.", "In HSE06 some of the charge is in a band at a charge of 0, so that state is left out.", "At a charge of −1 the extra electrons spread widely from each of the search's usual starting structures that settled in PBEsol, whose conduction band lies too low. So four distorted starting structures were relaxed again at a k-point where that band lies 0.36 eV higher. The lowest structure that kept those electrons localised was relaxed in r²SCAN+rVV10 at the usual k-point, and kept them there too.", "These further numbers aren't settled. A state at a charge of 0 isn't counted, since some of the charge is in a band. If it is counted, then by HSE06's own states, at +1, 0 and −1, (+1/0) lies 0.50 eV inside the conduction band. The energy of so spread an electron depends on the cell. At its one k-point, the perfect crystal's lowest empty level lies 0.71 eV above the conduction-band bottom, and the electron gains up to 0.09 eV by exchange with itself."]}, "run_times": {"this_property": ["Our DFT code, r²SCAN single point, 2 runs (12 atoms): 13 s (36 k-points) and 36 s (120 k-points) on 4 vCPUs (AMD EPYC).", "Our DFT code, r²SCAN single point with band energies (12 atoms, 72 k-points, bands at 76 k-points): 22 s on 16 vCPUs (Intel Xeon).", "Our DFT code, r²SCAN single point with band energies, 2 runs (12 atoms, bands at 4 k-points): 16 s (64 k-points) and 22 s (72 k-points) on 4 vCPUs.", "Our DFT code, HSE06 single point with band energies (12 atoms, 48 k-points, bands at 1 k-point): 4.3 min on 16 vCPUs (AMD EPYC).", "Our DFT code, r²SCAN DFPT Γ-point phonons, permittivity and Born charges with their ground state (12 atoms, 72 k-points, further k-points of its own for the field's response): 1.9 min on 16 vCPUs (AMD EPYC).", "pydefect, finite-size charge corrections, 13 runs: 2 to 3 s each on 4 vCPUs (AMD EPYC), summing to 33 s.", "Its runs, timed or not, include those on the perfect crystal, and the semilocal search for the defect's structures."]}}